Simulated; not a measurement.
{"formula": "SrCaCl2F2", "space_group": "P4/nmm", "property": "orbital make-up of the electronic states", "method": {"name": "r²SCAN, with Löwdin's projections of the states", "program": "our DFT code", "known_error": "In our tests on 61 crystals, our DFT code and VASP agreed within 0.05 eV on a centre and 1 point on a share nine times in ten, but another choice of orbitals often changes a share by 10 to 60% of itself, and typically moves a centre by 0.1 eV, or by 0.3 for an early metal's d and 0.7 for a metal's p."}, "notes": ["Our DFT code projects the states on free atoms' orbitals, made orthogonal by Löwdin's method, and our own script averages over energy, so counts and shares are approximate.", "A shell's centre is the mean energy of the middle 80% of its filled states, over all its element's atoms, and its marks are the means around their 10% and 90% points. Its count includes its share of the bonds, so a formally empty shell has one too.", "What a shell has below the lowest energy that is counted, as in the 2s bands of N, O and F, is left out, so its count can be short.", "Energies are from the valence-band top, and states are counted down to −12 eV. A shell may have gaps between its marks, so its centre is a mean and needn't be a level. Weight in a distant band can pull a mark far out, and the centre too.", "The shares of the highest filled and the lowest empty state are means over any states that are degenerate with them. Those within 0.3 eV can differ, since a flatter band nearby can outweigh that state.", "The rest of the states lies in shells that aren't named, such as most elements' outer s, or in no orbital, as between the atoms. Most metals' empty p shells aren't projected on, so their neighbours' counts and shares take in part of that weight.", "The empty d shells of Sr and Ca are projected on for the shares, and not for the counts.", "The d shells of Sr and Ca are wide enough to take in part of the neighbours' states, so their weight in the filled states can be too high.", "The remaining notes are on the crystal's structure and ground state.", "The gap of a halide in r²SCAN is typically 25 to 35% too narrow, by our tests."], "values": {"filled_shells": {"Cl 3p": {"electrons_per_atom": 5.8, "centre_eV": -1.12, "lower_mark_eV": -2.4, "upper_mark_eV": -0.2}, "F 2p": {"electrons_per_atom": 5.8, "centre_eV": -2.94, "lower_mark_eV": -3.6, "upper_mark_eV": -2.0}}, "shares_within_0.3_eV_of_the_valence_band_top_percent": {"Cl 3p": 89, "F 2p": 6, "Ca 3d": 3, "the rest": 1}, "shares_within_0.3_eV_of_the_conduction_band_bottom_percent": {"Sr 4d": 59, "Ca 3d": 22, "F 2p": 1, "Cl 3p": 1, "the rest": 17}, "shares_of_the_highest_filled_state_percent": {"Cl 3p": 97, "F 2p": 2, "Ca 3d": 1, "the rest": 1}, "shares_of_the_lowest_empty_state_percent": {"Sr 4d": 56, "Ca 3d": 26, "the rest": 18}}, "structure": {"origin_choice": 2, "cell": {"a": 4.01, "c": 13.769}, "sites": [["Sr", "2c", 0.25, 0.25, 0.1571], ["Ca", "2c", 0.25, 0.25, 0.6453], ["Cl", "2c", 0.25, 0.25, 0.4317], ["Cl", "2c", 0.25, 0.25, 0.9243], ["F", "4f", 0.75, 0.25, 0.2613]], "relaxed_in": "r²SCAN", "starting_structure": "a calculated one, made by putting other elements into a structure from the Materials Project or the Crystallography Open Database and relaxing it with the learned potential PET-OMat"}, "ground_state": {"method": "r²SCAN", "program": "our DFT code", "energy_above_hull_meV_per_atom": 11, "magnetic_order": "none"}, "run_times": {"this_property": ["Our DFT code, r²SCAN single point with density of states, 2 runs (12 atoms, 108 k-points, 784-point k-mesh for the density of states): 12 s each on 16 vCPUs (Intel Xeon).", "Of these, the runs added for the analysis of the shells (methods run: r²SCAN) used 3.2 vCPU-minutes.", "Of these, the runs added for the analysis of the band edges (methods run: r²SCAN) used 3.2 vCPU-minutes.", "A calculation may also rest on runs that weren't added for it."]}}